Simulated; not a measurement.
{"formula": "In2O3", "crystal": "In2O3", "space_group": "Ia-3", "property": "how much a point defect lowers the lattice thermal conductivity", "of": {"defect": "Ge on In's site", "site": "8a (0, 0, 0)", "charge": 1, "unpaired_electrons": 0, "guest's_distance_from_that_site_in_r²SCAN_Å": 0.0, "masses_amu": {"Ge": 72.6, "In": 114.8}, "1e20_per_cm3_as_percent_of_the_atoms": 0.13}, "series": ["Defects on In's site in In2O3, at a charge of +1, as scatterers of heat", "Ge on In's site in In2O3, at each charge, as a scatterer of heat", "Ge on In's site in different crystals, at a charge of +1, as a scatterer of heat"], "method": {"programs": "VASP 6.6.1 for the forces, phono3py 4.13 for three-phonon scattering and the Boltzmann equation, FourPhonon 1.3 for four-phonon scattering, and our own scripts for the sum over the three lowest branches, isotope scattering (by Tamura's formula), relaxations, force constants and T-matrix", "steps": ["The defect's spin and starting structure were taken from a separate search of ours in VASP, among several structures. By that search's energies in r²SCAN, set against HSE06's band edges, this is its stable charge for Fermi levels from 0 to 2.58 eV above the valence-band top, in a gap of 2.61 eV.", "It was relaxed in r²SCAN in supercells of 80 and 160 sites, and from r²SCAN's structure in HSE06 and in PBEsol in 80, each at that method's own lattice constants, in a uniform background charge. Its distances and stretching constants are given for the large supercell in r²SCAN, and for the small one in the other two.", "In each of those, force constants were calculated for the guest and its first neighbours, and for any far-moved or spin-bearing atoms and their neighbours, by moves of ±0.02 Å, with symmetry used for equivalent atoms. In r²SCAN's small supercell that was done for the nearest 13 atoms, out to about the second neighbours, and every method takes the outer ones' part from there. HSE06 and PBEsol take the change from the small supercell to the large one from r²SCAN. Further out, to about 9 Å, the change in the force constants comes from the defect's strain and the pure crystal's third-order constants.", "Each phonon's rate of scattering is the T-matrix's, which holds to all orders for one defect in an endless crystal (after Mingo and others, 2010). It's averaged over the defect's orientations, multiplied by the concentration, and added to the phonon's other rates. A rate that is given for a frequency is a weighted mean over the phonons within about 12% of it, each scaled to it as the fourth power (or within about 20% and as the square, for the pure crystal's). So near a sharp resonance it can be far from the rate at that very frequency. Mass and bonds interfere, so their separate parts don't add up to the whole. A resonance here is a frequency at which one scattering channel's phase shift rises through an odd multiple of π/2, where that channel scatters as strongly as it can. It may be sharp or very broad, and is counted only if the shift goes on by at least 0.1π before it falls back. The shifts are found with the crystal's spectrum smoothed over about 0.2% of its highest frequency, so a resonance that needs a sharper feature of that spectrum, such as a flat band's edge, isn't counted. In 200 tests on coarser grids of frequencies and wavevectors, 96% gave the same result within 3%. In the others the lowest resonance moved by up to 60%, or was found on only one grid.", "The pure crystal was relaxed in each method, at 0 K and with no thermal expansion. HSE06's was relaxed in r²SCAN with the hybrid's change in the forces and stress added, as found in a supercell of 80 atoms.", "Its harmonic force constants come from moving each atom by ±0.02 Å, in r²SCAN in a supercell of 160 atoms. HSE06's and PBEsol's are those, plus the method's own difference from r²SCAN in 80 atoms. Each supercell has one k-point, away from Γ, and a cutoff of 420 eV. The dipoles' long-range part has VASP's Born charges in PBEsol, and the electronic permittivity in r²SCAN from our DFT code. It's multiplied by 1.06 in HSE06 and 0.88 in PBEsol, as fitted to their distant force constants.", "Its third- and fourth-order constants were fitted to the forces in small, randomly shaken supercells, in r²SCAN and in PBEsol. HSE06 has no fit of its own. It takes r²SCAN's, with the third order multiplied by 1.03, the ratio of the two methods' cubic forces in one shaken supercell.", "The conductivity is the lattice's alone, with three-phonon, four-phonon and natural isotope scattering, and is a mean over directions unless one is named. Relaxation times were summed over a mesh of 343 wavevectors, except in the three lowest branches, which our own script summed over 6,000 distinct ones that crowd towards Γ. There the three- and four-phonon rates are interpolated, with the three-phonon ones near Γ calculated on meshes two and four times as fine. For longer waves than were calculated, both are taken to fall as the square of the frequency. What the full solution of the Boltzmann equation adds to the relaxation times' result was taken from a mesh of 125 wavevectors, and the tunnelling between branches was added."], "known_error": "This method missed our pass mark against measurements at 300 K. For 11 impurities that give few free carriers, r²SCAN's added thermal resistivity is typically off by a factor of 1.6, either way, where the mark was 1.5. The worst three are off by 2.5 to 3, and the conductivity itself typically by 22%. Of 21 pairs of their samples that differ clearly, 15 are in the right order. A twelfth impurity gave no result. No oxide is in that check. It's much worse for dopants that give free carriers. For five in Si, 3C-SiC and GaN, the measured added resistivity is typically four times r²SCAN's, and can be far more, probably because the carriers' own scattering is left out. So these values aren't those of a crystal with that many free carriers. The change in the force constants is cut off beyond the nearest atoms, in every method alike. Against r²SCAN's own forces for a frozen sound wave, on ten dopants, that put the bonds' part of the scattering off by about 10% in the middle of the acoustic band, and by a typical factor of 1.5 (2.7 at worst) at the lowest frequencies tested, either way. Against published calculations of 12 defects, r²SCAN's added resistivity is within 40% for nine. For three shallow dopants it's about two to four times smaller than theirs, which we haven't explained."}, "results": {"r²SCAN": {"mean_conductivity_at_300_K_without_free_carriers_W_per_m_K": {"pure": 12.9, "1e17 per cm³": 12.9, "1e18 per cm³": 12.9, "1e19 per cm³": 12.8, "1e20 per cm³": 12.3, "1e21 per cm³": 9.61}, "defects_per_cm3_that_lower_it_by": {"a tenth": 2.5e+20, "half": "over 1e21"}, "with_1e20_defects_per_cm3": {"fall_at_300_K_percent": 4.7, "added_thermal_resistivity_at_300_K_m_K_per_kW": 3.8, "conductivity_at_300_K_with_part_of_the_scattering_W_per_m_K": {"the change of mass alone": 12.7, "the change of the bonds alone": 12.5}, "other_conductivities_W_per_m_K": {"at 200 K": {"pure": 22.4, "with_defects": 20.6}, "at 400 K": {"pure": 9.29, "with_defects": 8.99}, "at 600 K": {"pure": 6.12, "with_defects": 6.0}, "with boundaries that limit free paths to 20 nm, at 300 K": {"pure": 3.85, "with_defects": 3.67}, "with boundaries that limit free paths to 100 nm, at 300 K": {"pure": 6.41, "with_defects": 6.06}, "with boundaries that limit free paths to 1000 nm, at 300 K": {"pure": 10.1, "with_defects": 9.61}}, "below_which_half_of_the_heat_is_carried_by_relaxation_times_at_300_K": {"frequency_THz": {"pure": 1.6}, "free_path_nm": {"pure": 140}}, "mean_scattering_rates_of_phonons_at_300_K_per_ns": {"0.5 THz": {"by_the_defects": 0.0079, "by_their_mass_alone": 0.0021, "by_their_bonds_alone": 0.0056, "in_the_pure_crystal": 4.0}, "1 THz": {"by_the_defects": 0.12, "by_their_mass_alone": 0.033, "by_their_bonds_alone": 0.077, "in_the_pure_crystal": 14}, "1.5 THz": {"by_the_defects": 0.63, "by_their_mass_alone": 0.17, "by_their_bonds_alone": 0.39, "in_the_pure_crystal": 30}, "2 THz": {"by_the_defects": 2.2, "by_their_mass_alone": 0.6, "by_their_bonds_alone": 1.4, "in_the_pure_crystal": 52}, "3 THz": {"by_the_defects": 19, "by_their_mass_alone": 6.7, "by_their_bonds_alone": 15, "in_the_pure_crystal": 110}, "4 THz": {"by_the_defects": 38, "by_their_mass_alone": 15, "by_their_bonds_alone": 29, "in_the_pure_crystal": 190}}}, "lowest_resonance": {"frequency_THz": 4.0}, "the_guest's_neighbours": [{"to": "6 O", "distance_Å": 1.96, "stretching_constant_eV_per_Å2": 3.5}], "In's_neighbours_in_the_pure_crystal": [{"to": "6 O", "distance_Å": 2.19, "stretching_constant_eV_per_Å2": 4.3}], "principal_stiffnesses_against_moving_that_atom_alone_eV_per_Å2": {"Ge": [16.9, 22.4, 22.4], "In in the pure crystal": [10.5, 19.1, 19.1]}}, "HSE06": {"mean_conductivity_at_300_K_without_free_carriers_W_per_m_K": {"pure": 12.3, "1e17 per cm³": 12.3, "1e18 per cm³": 12.3, "1e19 per cm³": 12.2, "1e20 per cm³": 11.8, "1e21 per cm³": 9.45}, "defects_per_cm3_that_lower_it_by": {"a tenth": 2.9e+20, "half": "over 1e21"}, "with_1e20_defects_per_cm3": {"fall_at_300_K_percent": 4.1, "added_thermal_resistivity_at_300_K_m_K_per_kW": 3.5, "conductivity_at_300_K_with_part_of_the_scattering_W_per_m_K": {"the change of mass alone": 12.1, "the change of the bonds alone": 11.9}, "other_conductivities_W_per_m_K": {"at 200 K": {"pure": 21.1, "with_defects": 19.6}, "at 400 K": {"pure": 8.93, "with_defects": 8.67}, "at 600 K": {"pure": 5.99, "with_defects": 5.89}, "with boundaries that limit free paths to 20 nm, at 300 K": {"pure": 3.85, "with_defects": 3.68}, "with boundaries that limit free paths to 100 nm, at 300 K": {"pure": 6.29, "with_defects": 5.98}, "with boundaries that limit free paths to 1000 nm, at 300 K": {"pure": 9.77, "with_defects": 9.32}}, "below_which_half_of_the_heat_is_carried_by_relaxation_times_at_300_K": {"frequency_THz": {"pure": 1.6}, "free_path_nm": {"pure": 130}}, "mean_scattering_rates_of_phonons_at_300_K_per_ns": {"0.5 THz": {"by_the_defects": 0.0066, "by_their_mass_alone": 0.002, "by_their_bonds_alone": 0.0044, "in_the_pure_crystal": 4.2}, "1 THz": {"by_the_defects": 0.1, "by_their_mass_alone": 0.031, "by_their_bonds_alone": 0.062, "in_the_pure_crystal": 14}, "1.5 THz": {"by_the_defects": 0.55, "by_their_mass_alone": 0.16, "by_their_bonds_alone": 0.32, "in_the_pure_crystal": 32}, "2 THz": {"by_the_defects": 1.9, "by_their_mass_alone": 0.55, "by_their_bonds_alone": 1.2, "in_the_pure_crystal": 55}, "3 THz": {"by_the_defects": 18, "by_their_mass_alone": 6.2, "by_their_bonds_alone": 13, "in_the_pure_crystal": 120}, "4 THz": {"by_the_defects": 40, "by_their_mass_alone": 15, "by_their_bonds_alone": 33, "in_the_pure_crystal": 210}}}, "lowest_resonance": {"frequency_THz": 4.0}, "the_guest's_neighbours": [{"to": "6 O", "distance_Å": 1.96, "stretching_constant_eV_per_Å2": 3.3}], "In's_neighbours_in_the_pure_crystal": [{"to": "6 O", "distance_Å": 2.18, "stretching_constant_eV_per_Å2": 4.2}], "principal_stiffnesses_against_moving_that_atom_alone_eV_per_Å2": {"Ge": [17.1, 22.6, 22.6], "In in the pure crystal": [10.6, 19.2, 19.2]}}, "PBEsol": {"mean_conductivity_at_300_K_without_free_carriers_W_per_m_K": {"pure": 12.2, "1e17 per cm³": 12.2, "1e18 per cm³": 12.2, "1e19 per cm³": 12.1, "1e20 per cm³": 11.7, "1e21 per cm³": 9.19}, "defects_per_cm3_that_lower_it_by": {"a tenth": 2.6e+20, "half": "over 1e21"}, "with_1e20_defects_per_cm3": {"fall_at_300_K_percent": 4.5, "added_thermal_resistivity_at_300_K_m_K_per_kW": 3.9, "conductivity_at_300_K_with_part_of_the_scattering_W_per_m_K": {"the change of mass alone": 12.0, "the change of the bonds alone": 11.8}, "other_conductivities_W_per_m_K": {"at 200 K": {"pure": 21.1, "with_defects": 19.5}, "at 400 K": {"pure": 8.81, "with_defects": 8.53}, "at 600 K": {"pure": 5.85, "with_defects": 5.74}, "with boundaries that limit free paths to 20 nm, at 300 K": {"pure": 3.67, "with_defects": 3.5}, "with boundaries that limit free paths to 100 nm, at 300 K": {"pure": 6.1, "with_defects": 5.77}, "with boundaries that limit free paths to 1000 nm, at 300 K": {"pure": 9.62, "with_defects": 9.13}}, "below_which_half_of_the_heat_is_carried_by_relaxation_times_at_300_K": {"frequency_THz": {"pure": 1.5}, "free_path_nm": {"pure": 130}}, "mean_scattering_rates_of_phonons_at_300_K_per_ns": {"0.5 THz": {"by_the_defects": 0.0086, "by_their_mass_alone": 0.0023, "by_their_bonds_alone": 0.006, "in_the_pure_crystal": 4.2}, "1 THz": {"by_the_defects": 0.13, "by_their_mass_alone": 0.036, "by_their_bonds_alone": 0.082, "in_the_pure_crystal": 14}, "1.5 THz": {"by_the_defects": 0.68, "by_their_mass_alone": 0.19, "by_their_bonds_alone": 0.4, "in_the_pure_crystal": 31}, "2 THz": {"by_the_defects": 2.4, "by_their_mass_alone": 0.67, "by_their_bonds_alone": 1.5, "in_the_pure_crystal": 56}, "3 THz": {"by_the_defects": 20, "by_their_mass_alone": 7.6, "by_their_bonds_alone": 16, "in_the_pure_crystal": 120}, "4 THz": {"by_the_defects": 41, "by_their_mass_alone": 14, "by_their_bonds_alone": 27, "in_the_pure_crystal": 190}}}, "lowest_resonance": {"frequency_THz": 3.8}, "the_guest's_neighbours": [{"to": "6 O", "distance_Å": 1.97, "stretching_constant_eV_per_Å2": 3.4}], "In's_neighbours_in_the_pure_crystal": [{"to": "6 O", "distance_Å": 2.19, "stretching_constant_eV_per_Å2": 4.2}], "principal_stiffnesses_against_moving_that_atom_alone_eV_per_Å2": {"Ge": [15.6, 20.8, 20.8], "In in the pure crystal": [9.8, 18.2, 18.2]}}}, "agreement": "At 300 K, 1e20 of these defects per cm³ lower the mean conductivity by 4.7% in r²SCAN, 4.1% in HSE06 and 4.5% in PBEsol. So the methods agree closely on the added resistivity, whose largest value is 1.11 times the smallest. Beside that of the In that it replaces, the guest's mean stiffness is 26% higher in r²SCAN, 27% higher in HSE06 and 24% higher in PBEsol. In every method the change of the bonds alone scatters more than that of mass. The lowest resonance is at 4.0 THz in r²SCAN, 4.0 THz in HSE06 and 3.8 THz in PBEsol.", "structure": {"host": {"cell_in_Å": {"r²SCAN": {"a": 10.176}, "HSE06": {"a": 10.151}, "PBEsol": {"a": 10.17}}, "sites_in_r²SCAN": [["In", "8a", 0.0, 0.0, 0.0], ["In", "24d", 0.2838, 0.0, 0.25], ["O", "48e", 0.0954, 0.1402, 0.6321]], "starting_structure": "a measured one from the Crystallography Open Database"}, "the_guest's_place_in_r²SCAN_as_fractions_of_the_cell": [0.0, 0.0, 0.0], "nearby_atoms_in_r²SCAN_in_Å_from_the_guest_with_x_along_a_and_y_in_the_plane_of_a_and_b": [["Ge", 0.0, 0.0, 0.0], ["O", 0.79, -1.28, -1.25], ["O", -1.25, 0.79, -1.28], ["O", -1.28, -1.25, 0.79], ["O", -0.79, 1.28, 1.25], ["O", 1.25, -0.79, 1.28], ["O", 1.28, 1.25, -0.79], ["In", 2.16, 0.03, -2.51], ["In", -2.16, -0.03, 2.51], ["In", -2.51, 2.16, 0.03], ["In", 2.51, -2.16, -0.03], ["In", 0.03, -2.51, 2.16], ["In", -0.03, 2.51, -2.16]]}, "notes": {"on all the methods": ["These values are for this defect alone, spread at random, with no clusters or precipitates. The higher concentrations may be far more than the crystal can dissolve.", "A charged defect comes with free carriers or with other defects that balance its charge, and their own scattering is left out, as is any heat that carriers conduct. For a shallow dopant, the free carriers can scatter more than the dopant does.", "The charge's pull on the ions is included only within the supercell. In 16 tests in r²SCAN, carrying it on to 11 Å by Coulomb's law typically raised the added resistivity by about 10% (from −4 to +21%), so it's probably a little low here, unless other charges screen that pull. The rates at the lowest frequencies typically rose by half, and at most nearly threefold, while some others fell. In 56 more tests it moved the lowest resonance by over 10% in about a tenth, and at most by a factor of two.", "Spin–orbit coupling is left out.", "In r²SCAN, the added resistivity at 1e20 per cm³ changes by 2.9% without the finest mesh of wavevectors, by relaxation times, and by 3.5% if the second neighbours' own force constants come from the strain alone.", "The pure crystal's own force constants and scattering rates were calculated once beforehand, in 3,267 core-hours, which the runs below leave out.", "VASP prints its BRMIX warning once in a charged cell's first, rough run, since that starts from neutral atoms' density. That one is harmless."]}, "run_times": ["r²SCAN relaxation in VASP (80 atoms): 710 s on 16 vCPUs (Intel Xeon).", "r²SCAN force constants in VASP (80 atoms): 1,863 s on 16 vCPUs (AMD EPYC).", "the change in the force constants, and the supercell's stability, 4 runs: 2 s each on 4 vCPUs (AMD EPYC, Intel Xeon).", "r²SCAN relaxation in VASP (160 atoms): 3,019 s on 32 vCPUs (AMD EPYC).", "r²SCAN force constants in VASP, 2 runs (160 atoms): 3,208 to 3,387 s each on 32 vCPUs (AMD EPYC).", "the T-matrix, and the Boltzmann equation in phono3py, 3 runs: 246 to 407 s each on 16 vCPUs (AMD EPYC, Intel Xeon).", "the scattering's phase shifts, for any resonances, 3 runs: 81 to 92 s each on 16 vCPUs (AMD EPYC).", "HSE06 relaxation in VASP (80 atoms): 848 s on 32 vCPUs (Intel Xeon).", "HSE06 force constants in VASP, 2 runs (80 atoms): 1,653 to 2,347 s each on 32 vCPUs (AMD EPYC).", "PBEsol relaxation in VASP (80 atoms): 265 s on 16 vCPUs (AMD EPYC).", "PBEsol force constants in VASP (80 atoms): 889 s on 16 vCPUs (Intel Xeon)."]}